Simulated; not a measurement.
{"formula": "Sc4IrIn3", "space_group": "P4/mmm", "property": "plasma frequency and Fermi velocity", "method": {"name": "r²SCAN", "program": "The DFT code and BoltzTraP2 26.3.1", "known_error": "In our tests on 28 metals, its plasma frequencies missed the measured ones by 13% in the median and were mostly too high, most of all in the magnets Fe and FeSn, at 1.7 and 2.6 times the measured."}, "notes": ["BoltzTraP2 interpolated the bands from 330 irreducible k-points. The sums over the Fermi surface are at 300 K, without spin–orbit coupling. The plasma frequency is Drude's, unscreened. All electrons are taken to have one mean free path λ, which isn't calculated. Correlations that make electrons heavier are left out.", "These are the figures of the magnetic order that is given, and can change much with that order.", "The remaining notes are on the crystal's structure and ground state.", "r²SCAN can give a metal moments that are too large, or that the real one lacks, and can choose the wrong order."], "caution": "The crystal's structure or ground state is in some doubt; see the notes after the results.", "values": {"plasma_frequency_eV": 3.25, "rms_fermi_velocity_1e5_m_per_s": 4.28, "resistivity_times_mean_free_path_1e-16_ohm_m2": 22.2, "lowest_plasma_frequency_eV": 2.42, "highest_plasma_frequency_eV": 3.59, "resistivity_times_mean_free_path_along_best_axis_1e-16_ohm_m2": 19.0, "resistivity_times_mean_free_path_along_worst_axis_1e-16_ohm_m2": 33.6}, "structure": {"cell": {"a": 3.162, "c": 16.715}, "sites": [["Sc", "2g", 0, 0, 0.0992], ["Sc", "2g", 0, 0, 0.3673], ["Ir", "1c", 0.5, 0.5, 0], ["In", "1d", 0.5, 0.5, 0.5], ["In", "2h", 0.5, 0.5, 0.2368]], "relaxed_in": "r²SCAN", "starting_structure": "a calculated one from the Alexandria database"}, "ground_state": {"method": "r²SCAN", "program": "dft", "energy_above_hull_meV_per_atom": 5, "magnetic_order": "antiferromagnetic", "kind_of_order_is_decided_in_this_method": false}, "notes_on_the_results": {"notes": ["The plasma frequency is 3.59 eV in the ab plane and 2.42 along c, with a root mean square of 3.25. On their own k-mesh, these sums have 0.46 states per eV and atom at the Fermi level.", "The resistivity times λ is 19.0 × 10⁻¹⁶ Ω m² in the ab plane and 33.6 along c, with a harmonic mean of 22.2.", "The remaining notes are on the crystal's structure and ground state.", "The magnetic order is undecided, since the lowest states are too close to rank with confidence."]}, "run_times": {"this_property": ["r²SCAN single point with band energies, 5 runs (8 atoms, 484 k-points, spin-polarised): from 23 s (bands at 63 k-points) to 46 s (bands at 320 k-points) on 16 vCPUs, summing to 2.9 min.", "BoltzTraP2, band interpolation and Boltzmann transport, 3 runs (8 atoms, 12 bands): from 10 s (63 irreducible k-points) to 16 s (330 irreducible k-points) on 4 vCPUs (AMD EPYC), summing to 37 s.", "Together these used 49 vCPU-minutes."]}}